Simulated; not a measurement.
{"formula": "EuThGe2O7", "space_group": "C2", "property": "orbital make-up of the electronic states", "method": {"name": "r²SCAN, with Löwdin's projections of the states", "program": "our DFT code", "known_error": "In our tests on 61 crystals, our DFT code and VASP agreed within 0.05 eV on a centre and 1 point on a share nine times in ten, but another choice of orbitals often changes a share by 10 to 60% of itself, and typically moves a centre by 0.1 eV, or by 0.3 for an early metal's d and 0.7 for a metal's p."}, "notes": ["Our DFT code projects the states on free atoms' orbitals, made orthogonal by Löwdin's method, and our own script averages over energy, so counts and shares are approximate.", "A shell's centre is the mean energy of the middle 80% of its filled states, over all its element's atoms, and its marks are the means around their 10% and 90% points. Its count includes its share of the bonds, so a formally empty shell has one too.", "What a shell has below the lowest energy that is counted, as in the 2s bands of N, O and F, is left out, so its count can be short.", "Energies are from the Fermi level, and states are counted down to −12 eV, or −17 for Ge 4s. A shell may have gaps between its marks, so its centre is a mean and needn't be a level. Weight in a distant band can pull a mark far out, and the centre too.", "Densities of states are of both spins, and are converged to about 5%, except beside narrow peaks and in dips. Those at the Fermi level are averaged over about 0.1 eV, so beside a steep edge they take in its tail.", "The rest of the states lies in shells that aren't named, such as most elements' outer s, or in no orbital, as between the atoms. Most metals' empty p shells aren't projected on, so their neighbours' counts and shares take in part of that weight.", "The d shells of Eu and Th are wide enough to take in part of the neighbours' states, so their weight in the filled states and at the Fermi level can be too high.", "The f shell of Th is empty in the free atom, so its count is mixed in from other states, and its weight in the filled states and at the Fermi level depends much on the projection.", "These states are calculated without spin–orbit coupling, which would split Eu 4f, Th 5f and Th 6d.", "The remaining notes are on the crystal's structure and ground state.", "r²SCAN can make the volume of a compound of divalent Eu 5% too small.", "r²SCAN can choose the wrong magnetic order in a metal."], "caution": "The crystal's structure or ground state is in some doubt; see the notes after the results.", "values": {"filled_shells": {"Eu 5d": {"electrons_per_atom": 0.7, "centre_eV": -6.39, "lower_mark_eV": -8.5, "upper_mark_eV": -5.1}, "Eu 4f": {"electrons_per_atom": 6.9, "centre_eV": -0.09, "lower_mark_eV": -0.1, "upper_mark_eV": 0.0}, "Th 6d": {"electrons_per_atom": 1.3, "centre_eV": -7.02, "lower_mark_eV": -9.1, "upper_mark_eV": -5.4}, "Th 5f": {"electrons_per_atom": 0.6, "centre_eV": -5.91, "lower_mark_eV": -8.2, "upper_mark_eV": -4.7}, "Ge 4s": {"electrons_per_atom": 0.5, "centre_eV": -10.99, "lower_mark_eV": -12.0, "upper_mark_eV": -9.2}, "Ge 4p": {"electrons_per_atom": 1.0, "centre_eV": -8.0, "lower_mark_eV": -9.2, "upper_mark_eV": -6.5}, "O 2p": {"electrons_per_atom": 4.9, "centre_eV": -6.26, "lower_mark_eV": -8.9, "upper_mark_eV": -5.0}}, "states_at_the_fermi_level_per_eV_per_atom": null, "mean_states_per_eV_per_atom_in_ranges_from_the_fermi_level": {"−1.5 to 0 eV": 0.42, "−0.3 to 0 eV": 2.12, "0 to 0.3 eV": 0.025, "0 to 1.5 eV": 0.12}, "shares_at_the_fermi_level_percent": {"Eu 4f": 97, "O 2p": 1, "the rest": 1}, "states_at_the_fermi_level_per_eV_per_atom_of_its_element": null}, "structure": {"cell": {"a": 7.397, "b": 9.492, "c": 4.991, "beta": 101.17}, "sites": [["Eu", "2a", 0, 0, 0], ["Th", "2a", 0, 0.6032, 0], ["Ge", "4c", 0.216, 0.2865, 0.4208], ["O", "2b", 0, 0.2377, 0.5], ["O", "4c", 0.1228, 0.7925, 0.2743], ["O", "4c", 0.2085, 0.4417, 0.2307], ["O", "4c", 0.238, 0.6415, 0.7737]], "relaxed_in": "r²SCAN", "starting_structure": "a calculated one from the Alexandria database"}, "ground_state": {"method": "r²SCAN", "program": "our DFT code", "energy_above_hull_meV_per_atom": 64, "magnetic_order": "ferromagnetic", "kind_of_order_is_decided_in_this_method": false}, "notes_on_the_results": {"notes": ["No value is given for the states at the Fermi level, since the states vary too steeply with energy there for an average to describe them.", "Within 1.5 eV of the Fermi level the density of states, per eV and atom and averaged over about 0.1 eV, is highest (2.98) at −0.10 eV. It stays above half of that from −0.18 to +0.03 eV. Unaveraged, it is under 0.002, as in a gap or a very light band, from about −4.71 to −0.26 eV.", "The remaining notes are on the crystal's structure and ground state.", "Going by its formulas, the lowest mixture of competing phases holds more trivalent Eu than the crystal does. r²SCAN binds that ion too weakly, and so puts the crystal too low against that mixture.", "The magnetic order is undecided, since the lowest states are too close to rank with confidence.", "r²SCAN puts europium's filled 4f states too high, which often closes a gap, and then makes its magnetic order unreliable. In that functional the crystal's electrons nearly fill whole bands, so the real one may well be a semiconductor."]}, "run_times": {"this_property": ["Our DFT code, r²SCAN single point with density of states (11 atoms, 252 k-points, 2,016-point k-mesh for the density of states, spin-polarised): 3.2 min on 16 vCPUs (Intel Xeon)."]}}